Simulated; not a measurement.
{"formula": "Y6Si2Te3Se", "space_group": "C2/m", "property": "Bader charges", "method": {"name": "r²SCAN+rVV10, with Bader's analysis of the density", "program": "our DFT code", "known_error": "In our tests on over 100 crystals, our DFT code's and VASP's mean charges of an element differed by 0.01 e in the median, and by about 0.3 e at most, in perchlorates, where our DFT code's match a calculation with all the electrons."}, "notes": ["A Bader charge is not an oxidation state: in a salt it's usually smaller, and in an alloy it also counts how the atoms share the space.", "Our own script averages the atoms' charges, and gives any maximum of the density on a bond between two like atoms of a non-metal or metalloid to those atoms.", "Electrons between the atoms, as in an electride, count as an atom's unless the density has a maximum there.", "The values leave out spin–orbit coupling."], "values": {"mean_charges_e": {"Y": 1.71, "Si": -2.2, "Te": -1.43, "Se": -1.57}, "mean_basin_volumes_Å3": {"Y": 16.5, "Si": 35.0, "Te": 40.1, "Se": 32.8}}, "structure": {"cell": {"a": 18.576, "b": 4.195, "c": 8.553, "beta": 104.64}, "sites": [["Y", "4i", 0.1649, 0, 0.6082], ["Y", "4i", 0.1737, 0, 0.0661], ["Y", "4i", 0.4884, 0, 0.2563], ["Si", "4i", 0.3334, 0, 0.1676], ["Te", "2a", 0, 0, 0], ["Te", "4i", 0.337, 0, 0.6651], ["Se", "2c", 0, 0, 0.5]], "relaxed_in": "r²SCAN+rVV10", "starting_structure": "a calculated one from the Alexandria database"}, "ground_state": {"method": "r²SCAN+rVV10", "program": "our DFT code", "energy_above_hull_meV_per_atom": 11, "magnetic_order": "none"}, "run_times": {"this_property": ["Our DFT code, r²SCAN+rVV10 single point with Bader charges (12 atoms, 288 k-points): 18 s on 16 vCPUs (AMD EPYC)."]}}